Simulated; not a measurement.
{"formula": "Y2Fe2Al2C", "space_group": "C2/m", "property": "electron–phonon coupling and superconductivity", "method": {"name": "An attempt at harmonic phonons and their coupling to the electrons by linear response in r²SCAN, without spin–orbit coupling, and then at the isotropic Eliashberg equations, with an assumed μ* of 0.13, the conventional value (arXiv:cond-mat/9604124), which we take at the phonons' root mean square energy", "program": "dft", "known_error": "In our tests on 39 superconductors it gave 0.3 to 5.5 times the measured transition temperature, and typically 1.3 times, on 20 its λ was typically 1.5 times the value inferred from experiment, and a few metals that hardly superconduct, or don't, got transitions of up to 12 K."}, "notes": ["The DFT code relaxed the crystal again in r²SCAN, where its volume is 3.1% smaller, its cell's proportions change by 27% and its atoms move by up to 0.31 Å. Linear response gave its harmonic phonons and their coupling to the electrons, on a mesh that stands for a supercell 12 Å wide. The electrons' smearing of 0.4 eV, with which the phonons were calculated, can hide a weak charge-density wave. For the sums over the Fermi surface, the phonons and their coupling were interpolated onto a much denser mesh.", "With an eighth of the points on the mesh for the Fermi surface, λ comes out within 1%. The full mesh's density of states is within 3% of the converged one. The phonons' own mesh wasn't refined. At q = (0, 0, 0.5), q = (0.5, 0.5, 0) and q = (1, 0, −0.5) in the reciprocal axes of the cell that is given, where a distortion would double the primitive cell, the phonons are merely interpolated, so an instability there could be missed.", "The remaining notes are on the crystal's structure and ground state.", "r²SCAN puts the magnetic metals Cr, Fe and Co too low in energy beside many of their compounds, so one that has been made can seem unstable, most of all where that element is among its competing phases.", "r²SCAN can give a metal moments that are too large, or that the real one lacks, and can choose the wrong order."], "caution": "The crystal's structure or ground state is in some doubt; see the notes after the results.", "values": {"electron_phonon_coupling_lambda": null, "superconducting_temperature_K": null}, "structure": {"cell": {"a": 12.335, "b": 3.615, "c": 7.455, "beta": 133.16}, "sites": [["Y", "4i", 0.4347, 0, 0.1428], ["Fe", "4i", 0.1908, 0, 0.3192], ["Al", "4i", 0.1421, 0, 0.6072], ["C", "2a", 0, 0, 0]], "relaxed_in": "r²SCAN", "starting_structure": "a calculated one, made by putting other elements into a structure from the Materials Project or the Crystallography Open Database and relaxing it with the learned potential PET-OMat"}, "ground_state": {"method": "r²SCAN", "program": "dft", "energy_above_hull_meV_per_atom": 73, "magnetic_order": "antiferromagnetic"}, "notes_on_the_results": {"notes": ["No value is given. The ground state has moments, which a run in PBEsol didn't keep, and this calculation is of the crystal without them.", "r²SCAN relaxes it to a rather different crystal. The run's numbers follow all the same. They may be far off.", "Coupling: λ = 0.30, with 0.44 states per eV per atom at r²SCAN's Fermi level. The phonons that couple have a logarithmic mean of 21.9 meV and a root mean square of 31.3 meV, so λ⟨ω²⟩ = 291 meV². That product goes inversely as the mass of the atoms that move, so it weighs light atoms most, and compares the strength of scattering only between crystals of like masses. The highest phonon is 110.5 meV.", "Phonons under 19.2 meV give half of λ. By wavevector, the 43% of the zone that couples most strongly gives half. The three lowest of the 21 branches give 28%. By the atoms that move, Y gives 0.11, Fe gives 0.08, Al gives 0.06 and C gives 0.05.", "Transition: the isotropic Eliashberg equations give none down to 0.1 K with an assumed repulsion of μ* = 0.13, or even 0.10.", "The coupling makes the electrons 1 + λ = 1.30 times as heavy, and with that their heat capacity over the temperature is γ = 9.49 mJ/(mol K²) per formula unit. The bands alone give a plasma energy of E = 3.0 eV and a Fermi speed of v = 0.36 × 10⁶ m/s, in the mean over directions. With no isotropic transition, no gap, penetration depth or coherence length is given.", "The remaining notes are on the crystal's structure and ground state.", "The crystal's relaxation moved far from the starting structure."]}, "run_times": {"this_property": ["r²SCAN single point, 2 runs (7 atoms): 7 s (81 k-points) and 25 s (720 k-points) on 4 vCPUs (Intel Xeon).", "r²SCAN relaxation, 2 runs (7 atoms): 7 s (360 k-points, 2 steps) and 17 s (300 k-points, 9 steps) on 16 vCPUs (Intel Xeon).", "r²SCAN DFPT electron–phonon coupling with its ground state, Boltzmann resistivity and Eliashberg equations (7 atoms, 432 k-points, 16-point q-mesh, 8,192-point fine k- and q-mesh): 3.7 h on 60 vCPUs (Intel Xeon).", "Together these used 224 vCPU-hours."]}}